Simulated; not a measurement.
{"formula": "C3H4AgN3", "space_group": "Pna2_1", "property": "Seebeck coefficient against doping and temperature", "of": {"carriers": "holes"}, "method": {"name": "Boltzmann equation at a constant relaxation time, on HSE06's bands with spin–orbit coupling, as our own script fitted them to its levels and r²SCAN's", "program": "The DFT code and BoltzTraP2 26.3.1", "known_error": "In our only tests with gaps over 1 eV in r²SCAN, on three oxides and TiCoSb, whose gaps reach 2.2 eV, it fell short of all 14 measured coefficients, typically by a third. Our checks add no k-points between the lines that a note describes, so a value can occasionally be off by several times what they show, above all where many bands cross near an edge, as in a supercell."}, "notes": ["Each mass is that of one parabolic band with as many holes and the same conductivity or Seebeck coefficient.", "The values without an axis are for grains of all orientations side by side.", "While one sign of carrier conducts, the coefficient depends on how the relaxation time changes with energy, and not on its length. The second set of values has scattering in proportion to the density of states, which in doped crystals missed measurements by more, nearly always falling short, and sometimes had the wrong sign.", "Doping only moves the Fermi level in the static crystal's bands, which is crude at 10²¹ per cm³. Phonon drag and polarons are left out, and whether the crystal can be so doped or so heated isn't calculated.", "The remaining notes are on the crystal's structure and ground state.", "The gap in r²SCAN+rVV10 is typically 20 to 30% too narrow, by our tests."], "caution": "Some of these results are doubtful; see the notes after them.", "structure": {"cell": {"a": 11.099, "b": 11.024, "c": 3.505}, "sites": [["Ag", "4a", 0.1149, 0.0998, 0], ["C", "4a", 0.0702, 0.6379, 0.345], ["C", "4a", 0.1316, 0.7443, 0.5128], ["C", "4a", 0.236, 0.3598, 0.2431], ["N", "4a", 0.0765, 0.8478, 0.5953], ["N", "4a", 0.1627, 0.9233, 0.7435], ["N", "4a", 0.25, 0.7473, 0.6023], ["H", "4a", 0.014, 0.3334, 0.7122], ["H", "4a", 0.0494, 0.5699, 0.5627], ["H", "4a", 0.1284, 0.5954, 0.1331], ["H", "4a", 0.1518, 0.3954, 0.347]], "relaxed_in": "r²SCAN+rVV10", "starting_structure": "a measured one from the Crystallography Open Database"}, "values": {"net_doping_per_cm3": [1e+18, 1e+19, 1e+20, 1e+21], "seebeck_coefficient_microvolt_per_K": {"300 K": [723, 524, 326, 125], "600 K": [770, 571, 372, 172], "900 K": [803, 604, 406, 207]}, "seebeck_coefficient_with_scattering_by_density_of_states_microvolt_per_K": {"300 K": [705, 506, 308, 107], "600 K": [754, 556, 357, 157], "900 K": [790, 592, 393, 194]}, "seebeck_coefficient_by_axis_microvolt_per_K": {"a": {"300 K": [725, 526, 327, 125], "600 K": [766, 568, 369, 167], "900 K": [795, 597, 398, 198]}, "b": {"300 K": [717, 518, 320, 121], "600 K": [773, 575, 376, 179], "900 K": [814, 616, 417, 221]}, "c": {"300 K": [734, 535, 337, 139], "600 K": [786, 588, 389, 191], "900 K": [827, 629, 430, 234]}}, "conductivity_over_relaxation_time_1e18_per_ohm_m_s": {"300 K": [0.0059, 0.059, 0.58, 4.9], "600 K": [0.0035, 0.035, 0.35, 3.0], "900 K": [0.0024, 0.024, 0.24, 2.1]}, "conductivity_over_relaxation_time_by_axis_1e18_per_ohm_m_s": {"a": {"300 K": [0.012, 0.12, 1.2, 10], "600 K": [0.007, 0.07, 0.69, 6.0], "900 K": [0.0047, 0.046, 0.46, 4.1]}, "b": {"300 K": [0.005, 0.049, 0.48, 4.0], "600 K": [0.0029, 0.029, 0.29, 2.5], "900 K": [0.002, 0.02, 0.2, 1.8]}, "c": {"300 K": [0.00096, 0.0096, 0.095, 0.84], "600 K": [0.00064, 0.0064, 0.063, 0.57], "900 K": [0.00048, 0.0048, 0.047, 0.44]}}, "fermi_level_below_the_valence_band_top_eV": {"300 K": [-0.17, -0.11, -0.05, 0.02], "600 K": [-0.39, -0.27, -0.15, -0.02], "900 K": [-0.62, -0.44, -0.26, -0.08]}, "conductivity_mass_in_electron_masses": {"300 K": [4.8, 4.8, 4.8, 5.7], "600 K": [8.0, 8.0, 8.1, 9.3], "900 K": [12, 12, 12, 13]}, "seebeck_mass_in_electron_masses": {"300 K": [5.9, 5.9, 5.8, 4.7], "600 K": [4.2, 4.2, 4.2, 3.7], "900 K": [3.7, 3.6, 3.6, 3.4]}, "highest_power_factor_over_relaxation_time_1e10_W_per_m_K2_s": {"300 K": 9.4, "600 K": 9.2, "900 K": 9.1}, "doping_at_that_power_factor_per_cm3": {"300 K": 5e+20, "600 K": 7e+20, "900 K": 1e+21}, "seebeck_coefficient_at_that_power_factor_microvolt_per_K": {"300 K": 189, "600 K": 199, "900 K": 207}, "gap_of_these_bands_eV": 5.2}, "ground_state": {"method": "r²SCAN+rVV10", "program": "dft", "energy_above_hull_meV_per_atom": 216, "magnetic_order": "none"}, "notes_on_the_results": {"notes": ["The bands are r²SCAN's, corrected by a fit to HSE06's own levels at 38 k-points. Near the edges the fit misses a point that is left out of it by about 3 meV, on average.", "The bands have a gap of 5.20 eV, against a gap of 3.92 eV in r²SCAN with spin–orbit coupling.", "Within 0.3 eV of their top, the valence bands have maxima at the zone-boundary point k = (0, 0.5, 0.5) (one valley), at Γ (one valley, in one spin–orbit branch, 0.01 eV lower), at a point near k = (0, 0.5, 0.33) (2 valleys, in one spin–orbit branch, 0.08 eV lower), at Γ (one valley, in one spin–orbit branch, 0.09 eV lower) and further off at other points. Here k is in the reciprocal axes of the conventional cell. Valleys with a barrier of under 15 meV between them count as one. Where the coupling parts the spins, a valley that is named for a point may lie beside it. Where two bands cross, the interpolation can make the crossing look like a valley.", "The sums count the calculated bands' states within 1.2 eV of the band edges, with BoltzTraP2's limit on the Fermi function's argument (fd._FD_XMAX) set to 60. For the second set, our script finds the mean squared velocity at each energy in bins of 0.005 meV, on up to eight randomly shifted k-meshes.", "BoltzTraP2 interpolated the bands from 450 k-points that symmetry leaves distinct, and misses further points near the edges by about 1 meV. The crystal's lattice planes lie up to 11.1 Å apart, so each k-point near a band edge was put on a line of 12 across the zone, at right angles to those planes. As a check, the sums were repeated with lines of half as many, and with a Fourier series that is smoother from one line to the next, each time with other random shifts. That changes the given tables of Seebeck coefficients and conductivities by 2% or less, with a coefficient's size taken as at least 86 μV/K and at most 500.", "The highest power factor is sought among the dopings of 10¹⁷ to 10²¹ per cm³ that give the coefficient the carriers' own sign, and leave the Fermi level within 0.5 eV of the gap. At 900 K it is still rising at one of those limits.", "The remaining notes are on the crystal's structure and ground state.", "Its volume ends 8% smaller and its cell's c ends 8% shorter than in the measured structure from which it began."]}, "run_times": {"this_property": ["r²SCAN single point (44 atoms, 24 k-points): 23 s on 4 vCPUs (AMD EPYC).", "r²SCAN single point (44 atoms, 108 k-points): 26 s on 16 vCPUs (AMD EPYC).", "r²SCAN single point with band energies, 2 runs (44 atoms, 24 k-points): 16 s (bands at 26 k-points) and 34 s (bands at 63 k-points) on 16 vCPUs (AMD EPYC).", "r²SCAN+SOC single point with band energies, 7 runs (44 atoms, 24 k-points): from 14 s (bands at 6 k-points) to 2.9 min (bands at 61 k-points) on 16 vCPUs, summing to 8.4 min.", "Gaussian-process model of a hybrid's correction to the bands, 3 runs: 2 to 3 s each on 4 vCPUs (Intel Xeon), summing to 8 s.", "HSE06+SOC single point with band energies, 4 runs (44 atoms, 12 k-points, light settings): from 5.2 min (bands at 6 k-points) to 12 min (bands at 9 k-points) on 32 vCPUs (Intel Xeon), summing to 34 min.", "r²SCAN+SOC single point with band energies, 4 runs (44 atoms, 24 k-points, bands at 70 k-points): 1.7 to 5.6 min each on 16 vCPUs (Intel Xeon), summing to 16 min.", "BoltzTraP2, band interpolation and Boltzmann transport, 3 runs (44 atoms, 48 bands): from 51 s (450 irreducible k-points) to 54 s (316 irreducible k-points) on 4 vCPUs (Intel Xeon), summing to 2.6 min.", "BoltzTraP2, band interpolation and search for valleys (44 atoms, 48 bands, 176 irreducible k-points): 3 s on 4 vCPUs (Intel Xeon).", "Together these used 25 vCPU-hours."]}}